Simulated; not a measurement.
{"formula": "La3Ag", "space_group": "P4/mmm", "property": "Bader charges", "method": {"name": "r²SCAN, with Bader's analysis of the density", "program": "our DFT code", "known_error": "In our tests on over 100 crystals, our DFT code's and VASP's mean charges of an element differed by 0.01 e in the median, and by about 0.3 e at most, in perchlorates, where our DFT code's match a calculation with all the electrons."}, "notes": ["Sites are numbered by element in the order of the structure's list, and are given only where an element's atoms differ by 0.05 e or more.", "A Bader charge is not an oxidation state: in a salt it's usually smaller, and in an alloy it also counts how the atoms share the space.", "Our own script averages the atoms' charges, and gives any maximum of the density on a bond between two like atoms of a non-metal or metalloid to those atoms.", "Electrons between the atoms, as in an electride, count as an atom's unless the density has a maximum there."], "caution": "The crystal's structure or ground state is in some doubt; see the notes after the results.", "values": {"mean_charges_e": {"La": 0.44, "Ag": -1.33}, "charges_of_unlike_sites_e": {"La1": -0.02, "La2": 0.67}, "mean_basin_volumes_Å3": {"La": 32.6, "Ag": 31.2}}, "structure": {"cell": {"a": 3.822, "c": 8.832}, "sites": [["La", "1a", 0, 0, 0], ["La", "2h", 0.5, 0.5, 0.2871], ["Ag", "1b", 0, 0, 0.5]], "relaxed_in": "r²SCAN", "starting_structure": "a calculated one from the Alexandria database"}, "ground_state": {"method": "r²SCAN", "program": "our DFT code", "energy_above_hull_meV_per_atom": 20, "magnetic_order": "ferromagnetic", "kind_of_order_is_decided_in_this_method": false}, "notes_on_the_results": {"notes": ["The remaining notes are on the crystal's structure and ground state.", "The magnetic order is undecided, since the lowest states are too close to rank with confidence. DFT often gives a metal weak moments that the real one lacks, so this one's may not be real."]}, "run_times": {"this_property": ["Our DFT code, r²SCAN single point with Bader charges (4 atoms, 1,620 k-points, spin-polarised): 85 s on 4 vCPUs (AMD EPYC)."]}}